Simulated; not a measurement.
{"series": "A free film of a compound in the phase tetragonal (P4₂/nmc) with (101) faces, 6 layers of cations thick, at its crystal's own lattice, bare, doped with 1 × (2 N for O and 1 O vacancy) in the cell", "what_changes": "the compound", "about": "These values are gathered from the members' own records, and the series may have further members that aren't given here. A pair of members is compared in the methods that have both. The methods disagree on it if two put it in opposite orders, each by more than any stated margin, and it's otherwise too close to tell if one is within that margin. Signs are counted likewise. A percentage is null where the mean size is within the margin. Agreement between methods doesn't show that they're right.", "quantities": [{"quantity": "the segregation energy from the middle to the top layer, in eV for each atom of the first-named dopant", "methods_and_checks": ["Single points, in VASP unless another code is named, on r²SCAN+rVV10 structures that the learned potential PET-MAD searched, at 0 K with static nuclei. One-shot HSE06 is HSE06's energy and levels on r²SCAN+rVV10's orbitals, without self-consistency. Each member is in the lowest form that was found to keep its phase and its dopants' depth, and their sites in those needn't be alike. r²SCAN+rVV10's segregation energies, against 4 estimated from annealed surfaces (Y in ZrO2 and Al2O3, Ca in MgO and Mg in Al2O3): 143% off on average (our mark is 50%), and 3 are too large in size; 4 of 4 have the right sign. This missed our marks. Their trends across dopants, and the solution energies, are unchecked. A search with twice the effort, from another seed, found a lower form, by over 0.05 eV a cell, in 3 of 35 of the dopants' depths that keep their phase. The largest gain was 1.05 eV a cell, or 70% of their mean solution energy."], "members": [{"member": "HfO2", "note": "Its record lists doubts. With the dopants in the middle, the bonds of a face's layer change by 0.35 Å, though the film passes our mark, so the values that count from it include that rearrangement.", "r²SCAN+rVV10": -0.304, "r²SCAN": -0.321, "PBEsol": -0.281, "LDA": -0.273, "one-shot HSE06": -0.32}, {"member": "ZrO2", "note": "Its record lists doubts. With the dopants in the middle, the bonds of a face's layer change by 0.38 Å, though the film passes our mark, so the values that count from it include that rearrangement.", "r²SCAN+rVV10": -0.485, "r²SCAN": -0.497, "PBEsol": -0.488, "LDA": -0.483, "one-shot HSE06": -0.525}, {"member": "Hf0.5Zr0.5O2", "note": "Its record lists doubts. With the dopants in the middle, the bonds of a face's layer change by 0.37 Å, though the film passes our mark, so the values that count from it include that rearrangement.", "r²SCAN+rVV10": -0.307, "r²SCAN": -0.319, "PBEsol": -0.27, "LDA": -0.257, "one-shot HSE06": -0.295}], "agreement": {"margin": 0.03, "all methods": {"on_each_member's_sign": {"agree": 3, "disagree": 0}, "on_each_pair's_order": {"agree": 2, "disagree": 0, "too_close_to_tell": 1}}, "r²SCAN against r²SCAN+rVV10": {"on_each_member's_sign": {"agree": 3, "disagree": 0}, "on_each_pair's_order": {"agree": 2, "disagree": 0, "too_close_to_tell": 1}, "mean_difference": -0.0137, "mean_absolute_difference_as_percent_of_the_mean_size": 3.7, "mean_absolute_difference_in_changes_between_members_as_percent_of_their_mean_size": 2.8}, "PBEsol against r²SCAN+rVV10": {"on_each_member's_sign": {"agree": 3, "disagree": 0}, "on_each_pair's_order": {"agree": 2, "disagree": 0, "too_close_to_tell": 1}, "mean_difference": 0.019, "mean_absolute_difference_as_percent_of_the_mean_size": 5.7, "mean_absolute_difference_in_changes_between_members_as_percent_of_their_mean_size": 22.1}, "LDA against r²SCAN+rVV10": {"on_each_member's_sign": {"agree": 3, "disagree": 0}, "on_each_pair's_order": {"agree": 2, "disagree": 0, "too_close_to_tell": 1}, "mean_difference": 0.0277, "mean_absolute_difference_as_percent_of_the_mean_size": 7.6, "mean_absolute_difference_in_changes_between_members_as_percent_of_their_mean_size": 26.5}, "one-shot HSE06 against r²SCAN+rVV10": {"on_each_member's_sign": {"agree": 3, "disagree": 0}, "on_each_pair's_order": {"agree": 2, "disagree": 0, "too_close_to_tell": 1}, "mean_difference": -0.0147, "mean_absolute_difference_as_percent_of_the_mean_size": 6.2, "mean_absolute_difference_in_changes_between_members_as_percent_of_their_mean_size": 28.7}}}, {"quantity": "the segregation energy from the middle to the second layer, in eV for each atom of the first-named dopant", "methods_and_checks": ["Single points, in VASP unless another code is named, on r²SCAN+rVV10 structures that the learned potential PET-MAD searched, at 0 K with static nuclei. One-shot HSE06 is HSE06's energy and levels on r²SCAN+rVV10's orbitals, without self-consistency. Each member is in the lowest form that was found to keep its phase and its dopants' depth, and their sites in those needn't be alike. r²SCAN+rVV10's segregation energies, against 4 estimated from annealed surfaces (Y in ZrO2 and Al2O3, Ca in MgO and Mg in Al2O3): 143% off on average (our mark is 50%), and 3 are too large in size; 4 of 4 have the right sign. This missed our marks. Their trends across dopants, and the solution energies, are unchecked. A search with twice the effort, from another seed, found a lower form, by over 0.05 eV a cell, in 3 of 35 of the dopants' depths that keep their phase. The largest gain was 1.05 eV a cell, or 70% of their mean solution energy."], "members": [{"member": "HfO2", "note": "Its record lists doubts. With the dopants in the middle, the bonds of a face's layer change by 0.35 Å, though the film passes our mark, so the values that count from it include that rearrangement.", "r²SCAN+rVV10": -0.548, "r²SCAN": -0.551, "PBEsol": -0.549, "LDA": -0.582, "one-shot HSE06": -0.574}, {"member": "ZrO2", "note": "Its record lists doubts. With the dopants in the middle, the bonds of a face's layer change by 0.38 Å, though the film passes our mark, so the values that count from it include that rearrangement.", "r²SCAN+rVV10": -0.563, "r²SCAN": -0.566, "PBEsol": -0.567, "LDA": -0.593, "one-shot HSE06": -0.604}, {"member": "Hf0.5Zr0.5O2", "note": "Its record lists doubts. With the dopants in the middle, the bonds of a face's layer change by 0.37 Å, though the film passes our mark, so the values that count from it include that rearrangement.", "r²SCAN+rVV10": -0.557, "r²SCAN": -0.557, "PBEsol": -0.543, "LDA": -0.562, "one-shot HSE06": -0.555}], "agreement": {"margin": 0.03, "all methods": {"on_each_member's_sign": {"agree": 3, "disagree": 0}, "on_each_pair's_order": {"agree": 0, "disagree": 0, "too_close_to_tell": 3}}, "r²SCAN against r²SCAN+rVV10": {"on_each_member's_sign": {"agree": 3, "disagree": 0}, "on_each_pair's_order": {"agree": 0, "disagree": 0, "too_close_to_tell": 3}, "mean_difference": -0.002, "mean_absolute_difference_as_percent_of_the_mean_size": 0.4, "mean_absolute_difference_in_changes_between_members_as_percent_of_their_mean_size": null}, "PBEsol against r²SCAN+rVV10": {"on_each_member's_sign": {"agree": 3, "disagree": 0}, "on_each_pair's_order": {"agree": 0, "disagree": 0, "too_close_to_tell": 3}, "mean_difference": 0.003, "mean_absolute_difference_as_percent_of_the_mean_size": 1.1, "mean_absolute_difference_in_changes_between_members_as_percent_of_their_mean_size": null}, "LDA against r²SCAN+rVV10": {"on_each_member's_sign": {"agree": 3, "disagree": 0}, "on_each_pair's_order": {"agree": 0, "disagree": 0, "too_close_to_tell": 3}, "mean_difference": -0.023, "mean_absolute_difference_as_percent_of_the_mean_size": 4.1, "mean_absolute_difference_in_changes_between_members_as_percent_of_their_mean_size": null}, "one-shot HSE06 against r²SCAN+rVV10": {"on_each_member's_sign": {"agree": 3, "disagree": 0}, "on_each_pair's_order": {"agree": 0, "disagree": 0, "too_close_to_tell": 3}, "mean_difference": -0.0217, "mean_absolute_difference_as_percent_of_the_mean_size": 4.1, "mean_absolute_difference_in_changes_between_members_as_percent_of_their_mean_size": null}}}, {"quantity": "the segregation energy from the second to the top layer, in eV for each atom of the first-named dopant", "methods_and_checks": ["Single points, in VASP unless another code is named, on r²SCAN+rVV10 structures that the learned potential PET-MAD searched, at 0 K with static nuclei. One-shot HSE06 is HSE06's energy and levels on r²SCAN+rVV10's orbitals, without self-consistency. Each member is in the lowest form that was found to keep its phase and its dopants' depth, and their sites in those needn't be alike. r²SCAN+rVV10's segregation energies, against 4 estimated from annealed surfaces (Y in ZrO2 and Al2O3, Ca in MgO and Mg in Al2O3): 143% off on average (our mark is 50%), and 3 are too large in size; 4 of 4 have the right sign. This missed our marks. Their trends across dopants, and the solution energies, are unchecked. A search with twice the effort, from another seed, found a lower form, by over 0.05 eV a cell, in 3 of 35 of the dopants' depths that keep their phase. The largest gain was 1.05 eV a cell, or 70% of their mean solution energy."], "members": [{"member": "HfO2", "note": "Its record lists doubts. With the dopants in the middle, the bonds of a face's layer change by 0.35 Å, though the film passes our mark, so the values that count from it include that rearrangement.", "r²SCAN+rVV10": 0.244, "r²SCAN": 0.23, "PBEsol": 0.267, "LDA": 0.309, "one-shot HSE06": 0.254}, {"member": "ZrO2", "note": "Its record lists doubts. With the dopants in the middle, the bonds of a face's layer change by 0.38 Å, though the film passes our mark, so the values that count from it include that rearrangement.", "r²SCAN+rVV10": 0.078, "r²SCAN": 0.069, "PBEsol": 0.079, "LDA": 0.11, "one-shot HSE06": 0.079}, {"member": "Hf0.5Zr0.5O2", "note": "Its record lists doubts. With the dopants in the middle, the bonds of a face's layer change by 0.37 Å, though the film passes our mark, so the values that count from it include that rearrangement.", "r²SCAN+rVV10": 0.25, "r²SCAN": 0.239, "PBEsol": 0.272, "LDA": 0.304, "one-shot HSE06": 0.259}], "agreement": {"margin": 0.03, "all methods": {"on_each_member's_sign": {"agree": 3, "disagree": 0}, "on_each_pair's_order": {"agree": 2, "disagree": 0, "too_close_to_tell": 1}}, "r²SCAN against r²SCAN+rVV10": {"on_each_member's_sign": {"agree": 3, "disagree": 0}, "on_each_pair's_order": {"agree": 2, "disagree": 0, "too_close_to_tell": 1}, "mean_difference": -0.0113, "mean_absolute_difference_as_percent_of_the_mean_size": 5.9, "mean_absolute_difference_in_changes_between_members_as_percent_of_their_mean_size": 2.9}, "PBEsol against r²SCAN+rVV10": {"on_each_member's_sign": {"agree": 3, "disagree": 0}, "on_each_pair's_order": {"agree": 2, "disagree": 0, "too_close_to_tell": 1}, "mean_difference": 0.0153, "mean_absolute_difference_as_percent_of_the_mean_size": 8.0, "mean_absolute_difference_in_changes_between_members_as_percent_of_their_mean_size": 12.8}, "LDA against r²SCAN+rVV10": {"on_each_member's_sign": {"agree": 3, "disagree": 0}, "on_each_pair's_order": {"agree": 2, "disagree": 0, "too_close_to_tell": 1}, "mean_difference": 0.0503, "mean_absolute_difference_as_percent_of_the_mean_size": 26.4, "mean_absolute_difference_in_changes_between_members_as_percent_of_their_mean_size": 19.2}, "one-shot HSE06 against r²SCAN+rVV10": {"on_each_member's_sign": {"agree": 3, "disagree": 0}, "on_each_pair's_order": {"agree": 2, "disagree": 0, "too_close_to_tell": 1}, "mean_difference": 0.00667, "mean_absolute_difference_as_percent_of_the_mean_size": 3.5, "mean_absolute_difference_in_changes_between_members_as_percent_of_their_mean_size": 5.2}}}, {"quantity": "the solution energy in the middle, against free NH3 and H2O at 0 K, in eV for each atom of the first-named dopant", "methods_and_checks": ["Single points, in VASP unless another code is named, on r²SCAN+rVV10 structures that the learned potential PET-MAD searched, at 0 K with static nuclei. One-shot HSE06 is HSE06's energy and levels on r²SCAN+rVV10's orbitals, without self-consistency. Each member is in the lowest form that was found to keep its phase and its dopants' depth, and their sites in those needn't be alike. r²SCAN+rVV10's segregation energies, against 4 estimated from annealed surfaces (Y in ZrO2 and Al2O3, Ca in MgO and Mg in Al2O3): 143% off on average (our mark is 50%), and 3 are too large in size; 4 of 4 have the right sign. This missed our marks. Their trends across dopants, and the solution energies, are unchecked. A search with twice the effort, from another seed, found a lower form, by over 0.05 eV a cell, in 3 of 35 of the dopants' depths that keep their phase. The largest gain was 1.05 eV a cell, or 70% of their mean solution energy."], "members": [{"member": "HfO2", "note": "Its record lists doubts. With the dopants in the middle, the bonds of a face's layer change by 0.35 Å, though the film passes our mark, so the values that count from it include that rearrangement.", "r²SCAN+rVV10": 2.997, "r²SCAN": 2.913, "PBEsol": 2.666, "LDA": 2.949, "one-shot HSE06": 2.667}, {"member": "ZrO2", "note": "Its record lists doubts. With the dopants in the middle, the bonds of a face's layer change by 0.38 Å, though the film passes our mark, so the values that count from it include that rearrangement.", "r²SCAN+rVV10": 2.978, "r²SCAN": 2.902, "PBEsol": 2.646, "LDA": 2.929, "one-shot HSE06": 2.679}, {"member": "Hf0.5Zr0.5O2", "note": "Its record lists doubts. With the dopants in the middle, the bonds of a face's layer change by 0.37 Å, though the film passes our mark, so the values that count from it include that rearrangement.", "r²SCAN+rVV10": 2.971, "r²SCAN": 2.891, "PBEsol": 2.637, "LDA": 2.909, "one-shot HSE06": 2.645}], "agreement": {"margin": 0.03, "all methods": {"on_each_member's_sign": {"agree": 3, "disagree": 0}, "on_each_pair's_order": {"agree": 0, "disagree": 0, "too_close_to_tell": 3}}, "r²SCAN against r²SCAN+rVV10": {"on_each_member's_sign": {"agree": 3, "disagree": 0}, "on_each_pair's_order": {"agree": 0, "disagree": 0, "too_close_to_tell": 3}, "mean_difference": -0.08, "mean_absolute_difference_as_percent_of_the_mean_size": 2.7, "mean_absolute_difference_in_changes_between_members_as_percent_of_their_mean_size": null}, "PBEsol against r²SCAN+rVV10": {"on_each_member's_sign": {"agree": 3, "disagree": 0}, "on_each_pair's_order": {"agree": 0, "disagree": 0, "too_close_to_tell": 3}, "mean_difference": -0.332, "mean_absolute_difference_as_percent_of_the_mean_size": 11.1, "mean_absolute_difference_in_changes_between_members_as_percent_of_their_mean_size": null}, "LDA against r²SCAN+rVV10": {"on_each_member's_sign": {"agree": 3, "disagree": 0}, "on_each_pair's_order": {"agree": 0, "disagree": 0, "too_close_to_tell": 3}, "mean_difference": -0.053, "mean_absolute_difference_as_percent_of_the_mean_size": 1.8, "mean_absolute_difference_in_changes_between_members_as_percent_of_their_mean_size": null}, "one-shot HSE06 against r²SCAN+rVV10": {"on_each_member's_sign": {"agree": 3, "disagree": 0}, "on_each_pair's_order": {"agree": 0, "disagree": 0, "too_close_to_tell": 3}, "mean_difference": -0.318, "mean_absolute_difference_as_percent_of_the_mean_size": 10.7, "mean_absolute_difference_in_changes_between_members_as_percent_of_their_mean_size": null}}}, {"quantity": "the solution energy in the top layer, against free NH3 and H2O at 0 K, in eV for each atom of the first-named dopant", "methods_and_checks": ["Single points, in VASP unless another code is named, on r²SCAN+rVV10 structures that the learned potential PET-MAD searched, at 0 K with static nuclei. One-shot HSE06 is HSE06's energy and levels on r²SCAN+rVV10's orbitals, without self-consistency. Each member is in the lowest form that was found to keep its phase and its dopants' depth, and their sites in those needn't be alike. r²SCAN+rVV10's segregation energies, against 4 estimated from annealed surfaces (Y in ZrO2 and Al2O3, Ca in MgO and Mg in Al2O3): 143% off on average (our mark is 50%), and 3 are too large in size; 4 of 4 have the right sign. This missed our marks. Their trends across dopants, and the solution energies, are unchecked. A search with twice the effort, from another seed, found a lower form, by over 0.05 eV a cell, in 3 of 35 of the dopants' depths that keep their phase. The largest gain was 1.05 eV a cell, or 70% of their mean solution energy."], "members": [{"member": "HfO2", "note": "Its record lists doubts. With the dopants in the middle, the bonds of a face's layer change by 0.35 Å, though the film passes our mark, so the values that count from it include that rearrangement.", "r²SCAN+rVV10": 2.692, "r²SCAN": 2.592, "PBEsol": 2.385, "LDA": 2.675, "one-shot HSE06": 2.347}, {"member": "ZrO2", "note": "Its record lists doubts. With the dopants in the middle, the bonds of a face's layer change by 0.38 Å, though the film passes our mark, so the values that count from it include that rearrangement.", "r²SCAN+rVV10": 2.492, "r²SCAN": 2.405, "PBEsol": 2.158, "LDA": 2.446, "one-shot HSE06": 2.154}, {"member": "Hf0.5Zr0.5O2", "note": "Its record lists doubts. With the dopants in the middle, the bonds of a face's layer change by 0.37 Å, though the film passes our mark, so the values that count from it include that rearrangement.", "r²SCAN+rVV10": 2.663, "r²SCAN": 2.572, "PBEsol": 2.366, "LDA": 2.651, "one-shot HSE06": 2.35}], "agreement": {"margin": 0.03, "all methods": {"on_each_member's_sign": {"agree": 3, "disagree": 0}, "on_each_pair's_order": {"agree": 2, "disagree": 0, "too_close_to_tell": 1}}, "r²SCAN against r²SCAN+rVV10": {"on_each_member's_sign": {"agree": 3, "disagree": 0}, "on_each_pair's_order": {"agree": 2, "disagree": 0, "too_close_to_tell": 1}, "mean_difference": -0.0927, "mean_absolute_difference_as_percent_of_the_mean_size": 3.5, "mean_absolute_difference_in_changes_between_members_as_percent_of_their_mean_size": 6.5}, "PBEsol against r²SCAN+rVV10": {"on_each_member's_sign": {"agree": 3, "disagree": 0}, "on_each_pair's_order": {"agree": 2, "disagree": 0, "too_close_to_tell": 1}, "mean_difference": -0.313, "mean_absolute_difference_as_percent_of_the_mean_size": 12.0, "mean_absolute_difference_in_changes_between_members_as_percent_of_their_mean_size": 18.5}, "LDA against r²SCAN+rVV10": {"on_each_member's_sign": {"agree": 3, "disagree": 0}, "on_each_pair's_order": {"agree": 2, "disagree": 0, "too_close_to_tell": 1}, "mean_difference": -0.025, "mean_absolute_difference_as_percent_of_the_mean_size": 1.0, "mean_absolute_difference_in_changes_between_members_as_percent_of_their_mean_size": 17.0}, "one-shot HSE06 against r²SCAN+rVV10": {"on_each_member's_sign": {"agree": 3, "disagree": 0}, "on_each_pair's_order": {"agree": 2, "disagree": 0, "too_close_to_tell": 1}, "mean_difference": -0.332, "mean_absolute_difference_as_percent_of_the_mean_size": 12.7, "mean_absolute_difference_in_changes_between_members_as_percent_of_their_mean_size": 16.0}}}, {"quantity": "the change in the top's vacuum level over the bottom's, with the dopants in the top layer, in eV", "methods_and_checks": ["Single points, in VASP unless another code is named, on r²SCAN+rVV10 structures that the learned potential PET-MAD searched, at 0 K with static nuclei. One-shot HSE06 is HSE06's energy and levels on r²SCAN+rVV10's orbitals, without self-consistency. Each member is in the lowest form that was found to keep its phase and its dopants' depth, and their sites in those needn't be alike. It hasn't been checked against measurements. A search with twice the effort, from another seed, found a lower form, by over 0.05 eV a cell, in 3 of 35 of the dopants' depths that keep their phase. The largest gain was 1.05 eV a cell, or 70% of their mean solution energy. A doped film often has several nearly tied forms, and which is lowest can change the vacuum's step by 1 eV, or as much as its whole size."], "members": [{"member": "HfO2", "note": "Its record lists doubts. With the dopants in the middle, the bonds of a face's layer change by 0.35 Å, though the film passes our mark, so the values that count from it include that rearrangement.", "r²SCAN+rVV10": 0.3, "r²SCAN": 0.3, "PBEsol": 0.26, "LDA": 0.24}, {"member": "ZrO2", "note": "Its record lists doubts. With the dopants in the middle, the bonds of a face's layer change by 0.38 Å, though the film passes our mark, so the values that count from it include that rearrangement.", "r²SCAN+rVV10": -0.58, "r²SCAN": -0.58, "PBEsol": -0.55, "LDA": -0.56}, {"member": "Hf0.5Zr0.5O2", "note": "Its record lists doubts. With the dopants in the middle, the bonds of a face's layer change by 0.37 Å, though the film passes our mark, so the values that count from it include that rearrangement.", "r²SCAN+rVV10": 0.22, "r²SCAN": 0.22, "PBEsol": 0.18, "LDA": 0.16}], "agreement": {"margin": 0.05, "all methods": {"on_each_member's_sign": {"agree": 3, "disagree": 0}, "on_each_pair's_order": {"agree": 3, "disagree": 0}}, "r²SCAN against r²SCAN+rVV10": {"on_each_member's_sign": {"agree": 3, "disagree": 0}, "on_each_pair's_order": {"agree": 3, "disagree": 0}, "mean_difference": 0.0, "mean_absolute_difference_as_percent_of_the_mean_size": 0.0, "mean_absolute_difference_in_changes_between_members_as_percent_of_their_mean_size": 0.0}, "PBEsol against r²SCAN+rVV10": {"on_each_member's_sign": {"agree": 3, "disagree": 0}, "on_each_pair's_order": {"agree": 3, "disagree": 0}, "mean_difference": -0.0167, "mean_absolute_difference_as_percent_of_the_mean_size": 10.0, "mean_absolute_difference_in_changes_between_members_as_percent_of_their_mean_size": 8.0}, "LDA against r²SCAN+rVV10": {"on_each_member's_sign": {"agree": 3, "disagree": 0}, "on_each_pair's_order": {"agree": 3, "disagree": 0}, "mean_difference": -0.0333, "mean_absolute_difference_as_percent_of_the_mean_size": 12.7, "mean_absolute_difference_in_changes_between_members_as_percent_of_their_mean_size": 9.1}}}]}